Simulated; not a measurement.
{"formula": "K4(H2P2O7)2·H2O", "space_group": "C2/c", "property": "point defect", "of": {"defect": "Sr on K's site", "site": ["K", "8f", 0.2232, 0.4079, 0.3711]}, "method": {"name": "r²SCAN supercell at one k-point, searched from several starting structures in PBEsol, corrected for its size, and set against HSE06's band edges", "program": "VASP 6.6.1, with our DFT code for the band edges and the permittivity, and pydefect 0.10.1 for the correction"}, "notes": ["Charges from +1 to −1 were calculated, in a supercell of 116 atoms whose images lie 9.7 Å apart. There, at one mean-value k-point, away from Γ, VASP relaxed eleven defect structures with PBEsol, and then, with r²SCAN, the best at each charge that the defect held. A relaxation stops, often at its first step in the second functional, once it is predicted to gain under 4 meV more in the first or 8 meV in the second, and that gain is counted. One that runs out of steps may have up to 50 meV left. The size correction (after Kumagai and Oba) uses a static permittivity of 5.0 to 5.6 by axis. Of two sites it is on the one that is lowest at a charge of +1, by 0.09 eV in PBEsol. Its other charges were started only there, and on another site its levels may differ.", "The remaining notes are on the crystal's structure and ground state.", "The gap in r²SCAN is typically 20 to 30% too narrow, by our tests."], "caution": "Some of these results are doubtful; see the notes after them.", "values": {"host_band_gap_eV": 7.12, "stable_charges": [1, 0], "further_charges_may_be_stable": true, "transition_levels": [{"charges": "+1/0", "above_valence_band_eV": null, "below_conduction_band_eV": null}], "formation_energy_with_fermi_level_at_valence_band_top_eV": {"+1": -2.63, "0": null}, "formation_energy_with_fermi_level_in_mid_gap_eV": 0.93, "growth_for_these_energies": {"favours_the_defect": "most", "chemical_potentials_from_elements_at_0_K_eV": {"Sr": -6.16, "K": -2.8}, "in_equilibrium_with": ["the phases into which the crystal would decompose, in its place", "H₂ gas at 1000 K and 1 bar", "solid KPO₃ from the Materials Project", "solid KH₂PO₄ from the Materials Project", "solid Sr₂P₂O₇ from the Materials Project"]}}, "structure": {"cell": {"a": 18.031, "b": 6.925, "c": 14.262, "beta": 121.07}, "sites": [["K", "8f", 0.0164, 0.2233, 0.3961], ["K", "8f", 0.2232, 0.4079, 0.3711], ["H", "8f", 0.0494, 0.4122, 0.7868], ["H", "8f", 0.0911, 0.2983, 0.65], ["H", "8f", 0.1461, 0.2398, 0.9665], ["P", "8f", 0.1409, 0.0937, 0.7846], ["P", "8f", 0.1697, 0.4456, 0.0939], ["O", "4e", 0, 0.5009, 0.25], ["O", "8f", 0.0828, 0.1565, 0.6608], ["O", "8f", 0.1112, 0.4856, 0.1377], ["O", "8f", 0.1142, 0.1009, 0.3003], ["O", "8f", 0.148, 0.2394, 0.0389], ["O", "8f", 0.1444, 0.2548, 0.8581], ["O", "8f", 0.1751, 0.4044, 0.5224], ["O", "8f", 0.2354, 0.0826, 0.7962]], "relaxed_in": "r²SCAN", "starting_structure": "a calculated one from the Materials Project"}, "ground_state": {"method": "r²SCAN", "program": "our DFT code", "energy_above_hull_meV_per_atom": 14, "magnetic_order": "none"}, "notes_on_the_results": {"notes": ["Aligned by the mean electrostatic potential, HSE06's valence-band top lies 0.83 eV below r²SCAN's, and its conduction-band bottom 0.28 eV above r²SCAN's, whose gap is 6.01 eV with the supercell's settings. Unless it is said below, a deep level stays put while those edges move, so its depth changes by that edge's shift.", "The level (+1/0) isn't settled: at a charge of 0, no state was found that holds its electron, but with a calculated band mass of 0.53 free-electron masses that would be bound too tightly for a hydrogen-like model. It isn't known whether the defect can turn negative.", "At a charge of +1, it has 7 O at 2.50 to 2.94 Å and 2 H at 2.92 to 3.25 Å, where K had 7 O at 2.69 to 3.04 Å and 2 H at 2.99 to 3.25 Å.", "These energies put the crystal 14 meV per atom above its competing phases of other formulas, which is within the functional's error, so it is taken as level with them, which narrows the chemical potentials' range or fixes them.", "At a charge of −1 the extra electrons spread widely from each of the search's usual starting structures that settled in PBEsol, whose conduction band lies too low. So four distorted starting structures were relaxed again at a k-point where that band lies 0.63 eV higher. None gave a settled structure with those electrons localised in the gap. A DX centre isn't ruled out.", "These further numbers aren't settled. With a calculated band mass of 0.53 free-electron masses, a hydrogen-like model would bind the electron at a charge of 0 by roughly 0.26 eV, though it doesn't hold for so tight an orbit.", "These numbers aren't settled, and are only for information. With the Fermi level at the valence-band top, the formation energy came out at 4.24 eV or less at a charge of 0. A bound isn't a run's energy, but that of the next charge with a weakly bound carrier added.", "H₂ and O₂ are taken as no richer than at 1000 K and 1 bar, and all else is at 0 K. With the Fermi level less than 2.63 eV above the valence-band top its energy is below zero, so it would form until it had pushed the Fermi level back.", "Only the nearest neighbours are listed, so longer bonds may be left out. HSE06 often makes so wide a gap too narrow, by a few tenths of an eV or, in the widest, by over 2 eV, so levels may lie further from one edge or both than is given, and one just inside the true gap may be missed. The edges' error also passes into the formation energies of charged states, and of those with a shallow or localised carrier."], "on_the_method": {"known_error": "Twenty donors' levels were 0.15 eV from measured ones on average, but the seven deeper than 0.1 eV were 0.4 off and the worst 1.4; formation energies were 0.5 eV off for Schottky and Frenkel pairs, nearly all in halides, and a like calculation of neutral oxygen vacancies was 0.8 eV off."}}, "run_times": {"this_property": ["Our DFT code, r²SCAN single point (58 atoms, 24 k-points): 20 s on 16 vCPUs (Intel Xeon).", "Our DFT code, HSE06 single point with band energies (58 atoms, 12 k-points, bands at 1 k-point): 8.8 min on 32 vCPUs (Intel Xeon).", "Our DFT code, r²SCAN single point with band energies (58 atoms, 30 k-points, bands at 4 k-points): 28 s on 16 vCPUs (Intel Xeon).", "Our DFT code, r²SCAN DFPT Γ-point phonons, permittivity and Born charges with their ground state (58 atoms, 24 k-points, further k-points of its own for the field's response): 7.4 min on 16 vCPUs (Intel Xeon).", "pydefect, finite-size charge corrections, 11 runs: 2 to 4 s each on 4 vCPUs, summing to 28 s.", "Its runs, timed or not, include those on the perfect crystal, and any on an element, but not those behind its hull of competing phases."]}}